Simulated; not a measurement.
{"material": "I4/mcm CuAl₂(110) on Fm-3m Pd(111)", "family": "joints between two conductors", "design": {"substrate": "Pd", "film": "CuAl2", "fit": 1}, "method": "One abrupt interface between two stoichiometric slabs in vacuum, at 0 K, with the film strained to the substrate. Indices are on the axes of each space group's standard setting. Each crystal was relaxed beforehand in r²SCAN+rVV10 in VASP. The learned potential PET-MAD ranked its faces and endings, and with D3 chose the arrangement, and but for magnetic metals and some other magnets set the film's thinning and inner displacements and each slab's far face, which DFT holds as they are. r²SCAN+rVV10 in our DFT code (PAW, 480 eV, dipole correction) relaxed up to 6 Å on each side of the interface, and the same atoms of each slab alone, for up to three pairs of endings. The values are those of the pair with the highest work of separation less the cost of its two cuts, which is the potential's less what the bare slabs gain in DFT.", "check_against_measurements": {"summary": "The works were compared with published values for 30 pairs. The 6 pairs of solid elements, whose values rest on estimated surface energies, were 0.27 J/m² off (root mean square), but the 24 of a metal on a carbide, nitride or boride, mostly measured as liquid drops and then raised by 28% (the median by which the solid metals' calculated surface energies exceed their liquids' measured surface tensions), were 1.3 J/m² too high on average, and their differences hardly beat predicting none (1.15 against 1.26 J/m²). The work functions of 41 faces, nearly all of elements, were 0.31 eV off, and 0.11 eV too low on average. Works between other compounds, and the distance, are unchecked. About a fifth of the library was added after this comparison: most of its magnets, ordered alloys and semimetals, every crystal of over 24 atoms, and those with Pr, Nd or a noble gas.", "properties": {"work of separation": {"bar": "missed, with an error in a change of 1.18 J/m², against a bar of 0.45 and 1.44 for predicting no change", "least_change_taken_as_resolved": "1.45 J/m²"}, "contact potential": {"bar": "missed, with an error in a change of 0.41 eV, against a bar of 0.30 and 0.82 for predicting no change", "least_change_taken_as_resolved": "0.45 eV"}}}, "warnings": ["Nothing tests how far the two crystals would react in time, or whether this interface could be grown. Other faces, endings or oxygen contents can give very different values."], "substrate": {"formula": "Pd", "space_group": "Fm-3m", "lattice_lengths_A": [3.897, 3.897, 3.897], "face": "(111)", "cells_in_the_ending": 1, "outer_planes_before_relaxing": "Pd, Pd at 2.3 Å", "bare_work_function_eV": 5.33}, "film": {"formula": "CuAl2", "space_group": "I4/mcm", "lattice_lengths_A": [5.99, 5.99, 4.791], "face": "(110)", "cells_in_the_ending": 1, "outer_planes_before_relaxing": "Al₂, Al at 1.3 Å, Cu₂ at 2.1 Å, Al at 2.9 Å", "on_the_relaxed_bare_face": "each element's outermost atom lies at a depth of 0.0 Å for Al and 2.2 Å for Cu", "note": "The lattice lengths are the unstrained crystal's, and the bare levels the strained film's.", "bare_work_function_eV": 4.5}, "fit": "1 cell of CuAl₂(110) on 3 of Pd(111), with [1-11] along [1-21], in 19.7 Å² and 36 atoms; the film is strained by −0.4% and −2.4% in the plane and +1.2% along its normal", "values": {"work_of_separation_J_per_m2": 4.77, "shortest_distance_across_A": 2.42, "contact_potential_eV": -0.83}, "standard_errors": {}, "definitions": {"work_of_separation_J_per_m2": "The energy to part the interface into two relaxed slabs, with the film still strained.", "shortest_distance_across_A": "The shortest distance between an atom of the substrate and one of the film.", "contact_potential_eV": "The film's work function less the substrate's, on the bare faces that join."}, "search": ["the learned potential PET-MAD, with D3's dispersion, relaxed 32 placings of 2 pairs of endings, and has a work of separation of 5.04 J/m² for this one", "CuAl₂ ends, before relaxing and in one cell of its face, in Al₂, Al at 1.3 Å, Cu₂ at 2.1 Å, Al at 2.9 Å"], "other_endings": ["in the same DFT with CuAl₂ ending in Al, Cu₂ at 0.8 Å, Al at 1.5 Å, Al₂ at 2.9 Å, which ranks 0.48 J/m² behind: contact potential −0.85 eV and work of separation 4.29 J/m², with a bare work function of 4.48 eV for CuAl₂ and Al–Pd nearest across (its joined cell's furthest atom, of Pd, moved 0.78 Å)"], "bonding": "shortest distance across 2.42 Å (Al–Pd, the film's atom first); contacts within 1.17 times their covalent radii and 0.7 Å of both atoms' shortest: Al–Pd 45.6 per nm² at 2.42–2.91 Å", "structure": {"cell_A": [[0.0, 4.773, 0.0], [-4.134, -2.387, 0.0], [0.0, 0.0, 38.4]], "symbols": "Pd Pd Pd Pd Pd Pd Pd Pd Pd Pd Pd Pd Pd Pd Pd Pd Pd Pd Al Cu Cu Al Al Al Al Cu Cu Al Al Al Al Cu Cu Al Al Al", "substrate_atoms": 18, "positions_from_the_learned_potential_A": [[-1.38, 0.8, 7.2], [-2.75, 1.59, 9.45], [0.0, 4.77, 11.68], [-1.37, 0.8, 13.91], [-2.75, 1.59, 16.16], [-2.78, -0.01, 18.48], [-2.75, 3.18, 7.2], [-4.13, -0.8, 9.45], [-1.38, 2.39, 11.68], [-2.75, 3.19, 13.91], [-4.12, -0.78, 16.14], [-4.12, -2.34, 18.43], [-4.13, 0.8, 7.2], [-1.38, 3.97, 9.45], [-2.76, -0.0, 11.68], [-4.13, 0.8, 13.91], [-1.37, -0.79, 16.16], [-1.33, 2.38, 18.44], [-2.02, 0.42, 31.2], [-4.09, 1.62, 30.73], [-2.02, 2.81, 30.73], [-4.09, -0.77, 30.0], [-2.7, 1.6, 28.61], [-1.35, -0.75, 28.61], [-4.09, -0.77, 27.28], [-2.02, 2.81, 26.5], [-4.09, 1.62, 26.5], [-2.02, 0.43, 25.7], [-0.62, 2.77, 24.38], [-3.42, -1.92, 24.38], [-2.02, 0.43, 22.98], [-4.09, 1.62, 22.28], [-2.02, 2.82, 22.28], [-4.09, -0.77, 20.8], [-2.71, 1.61, 20.26], [-1.34, -0.77, 20.26]], "relaxed_positions_A": [[-1.38, 0.8, 7.2], [-2.75, 1.59, 9.45], [0.0, 4.77, 11.68], [-1.38, 0.8, 13.92], [-2.77, 1.61, 16.17], [-2.79, 0.0, 18.51], [-2.75, 3.18, 7.2], [-4.13, -0.8, 9.45], [-1.38, 2.39, 11.68], [-2.76, 3.19, 13.92], [-4.14, -0.77, 16.16], [-4.14, -2.33, 18.46], [-4.13, 0.8, 7.2], [-1.38, 3.97, 9.45], [-2.76, 0.0, 11.68], [-4.14, 0.81, 13.92], [-1.39, -0.78, 16.17], [-1.35, 2.39, 18.46], [-2.05, 0.42, 31.28], [-4.11, 1.61, 30.81], [-2.05, 2.8, 30.81], [-4.11, -0.78, 30.07], [-2.73, 1.59, 28.69], [-1.37, -0.76, 28.69], [-4.11, -0.78, 27.36], [-2.04, 2.8, 26.58], [-4.11, 1.61, 26.58], [-2.04, 0.42, 25.78], [-0.64, 2.77, 24.46], [-3.46, -1.94, 24.46], [-2.03, 0.43, 23.05], [-4.11, 1.6, 22.34], [-2.05, 2.82, 22.35], [-4.11, -0.76, 20.91], [-2.74, 1.62, 20.3], [-1.36, -0.76, 20.31]], "largest_force_eV_per_A": 0.011}, "run_times": ["structure search with the learned potential PET-MAD and D3 (36 atoms): 79 s on 16 vCPUs (AMD EPYC).", "r²SCAN+rVV10 relaxation of a slab in our DFT code, 5 runs (18 to 36 atoms): 15 to 104 s each on 16 vCPUs (AMD EPYC, Intel Xeon).", "r²SCAN+rVV10 single point of a slab in our DFT code, 5 runs (18 to 36 atoms): 13 to 78 s each on 16 vCPUs (AMD EPYC)."]}